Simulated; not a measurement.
{"series": "Core levels after adsorption of HfI4 on TiN(111)", "what_changes": "how the surface is ended", "about": "These values are gathered from the members' own records, and the series may have further members that aren't given here. A pair of members is compared in the methods that have both. The methods disagree on it if two put it in opposite orders, each by more than any stated margin, and it's otherwise too close to tell if one is within that margin. Signs are counted likewise. A percentage is null where the mean size is within the margin. Agreement between methods doesn't show that they're right.", "quantities": [{"quantity": "Hf 4f7/2 binding energy from the Fermi level, in eV", "methods_and_checks": ["Plane-wave PAW DFT in VASP 6.6.1, as the difference of total energies with and without a core hole, corrected on a surface for the hole's periodic images. Each functional takes the same structure, which r²SCAN+rVV10 in our DFT code relaxed, mostly from a learned potential's proposal. Each element's binding energies are tied to one measured line, so the functionals' agreement on their size shows little, and it's their changes between members that test them. The runs have a frozen core, and on our test molecules r²SCAN's 2p shifts of Al, Si, P and S were on average 6 to 7% larger than all-electron PySCF's, by up to 0.6 eV, and some metals' were off by as large a share or more. A small shift whose initial- and final-state parts nearly cancel can be off by a larger one. A member with unlike atoms of an element gives the sort that its note names. Unless the quantity names an element, that atom can be of another element from one member to the next, as the one that binds comes first. Outside metals each face has its own zero, its vacuum level, so a change of binding energy between faces includes that of their potentials, and spectra wouldn't show it as it stands. Members can differ in their site and coverage, and their own records have the known errors."], "members": [{"member": "TiN(111), with a full layer of NH in the places of the next N", "note": "4f7/2 of Hf in HfI4, bonded to 4 I, and to 3 N of the surface; its sort is unchecked against measurements", "r²SCAN": 16.57, "RPBE": 16.29, "PBEsol": 16.21}, {"member": "TiN(111), with a full layer of O in the places of the next N, and H on one O in three", "note": "4f7/2 of Hf in HfI4, bonded to 4 I, and to O of the surface; its sort is unchecked against measurements", "r²SCAN": 16.66, "RPBE": 16.42, "PBEsol": 16.34}], "agreement": {"margin": 0.1, "all methods": {"on_each_member's_sign": {"agree": 2, "disagree": 0}, "on_each_pair's_order": {"agree": 0, "disagree": 0, "too_close_to_tell": 1}}, "RPBE against r²SCAN": {"on_each_member's_sign": {"agree": 2, "disagree": 0}, "on_each_pair's_order": {"agree": 0, "disagree": 0, "too_close_to_tell": 1}, "mean_difference": -0.26, "mean_absolute_difference_as_percent_of_the_mean_size": 1.6, "mean_absolute_difference_in_changes_between_members_as_percent_of_their_mean_size": null}, "PBEsol against r²SCAN": {"on_each_member's_sign": {"agree": 2, "disagree": 0}, "on_each_pair's_order": {"agree": 0, "disagree": 0, "too_close_to_tell": 1}, "mean_difference": -0.34, "mean_absolute_difference_as_percent_of_the_mean_size": 2.0, "mean_absolute_difference_in_changes_between_members_as_percent_of_their_mean_size": null}}}, {"quantity": "shift from free HfI4's Hf bonded to 4 I, in eV", "methods_and_checks": ["Plane-wave PAW DFT in VASP 6.6.1, as the difference of total energies with and without a core hole, corrected on a surface for the hole's periodic images. Each functional takes the same structure, which r²SCAN+rVV10 in our DFT code relaxed, mostly from a learned potential's proposal. Each element's binding energies are tied to one measured line, so the functionals' agreement on their size shows little, and it's their changes between members that test them. The runs have a frozen core, and on our test molecules r²SCAN's 2p shifts of Al, Si, P and S were on average 6 to 7% larger than all-electron PySCF's, by up to 0.6 eV, and some metals' were off by as large a share or more. A small shift whose initial- and final-state parts nearly cancel can be off by a larger one. A member with unlike atoms of an element gives the sort that its note names. Unless the quantity names an element, that atom can be of another element from one member to the next, as the one that binds comes first. Outside metals each face has its own zero, its vacuum level, so a change of binding energy between faces includes that of their potentials, and spectra wouldn't show it as it stands. Members can differ in their site and coverage, and their own records have the known errors."], "members": [{"member": "TiN(111), with a full layer of NH in the places of the next N", "note": "4f7/2 of Hf in HfI4, bonded to 4 I, and to 3 N of the surface; counted from free HfI4's Hf bonded to 4 I; its sort is unchecked against measurements", "r²SCAN": -4.29, "RPBE": -4.24, "PBEsol": -4.21}, {"member": "TiN(111), with a full layer of O in the places of the next N, and H on one O in three", "note": "4f7/2 of Hf in HfI4, bonded to 4 I, and to O of the surface; counted from free HfI4's Hf bonded to 4 I; its sort is unchecked against measurements", "r²SCAN": -3.15, "RPBE": -3.15, "PBEsol": -3.06}], "agreement": {"margin": 0.1, "all methods": {"on_each_member's_sign": {"agree": 2, "disagree": 0}, "on_each_pair's_order": {"agree": 1, "disagree": 0}}, "RPBE against r²SCAN": {"on_each_member's_sign": {"agree": 2, "disagree": 0}, "on_each_pair's_order": {"agree": 1, "disagree": 0}, "mean_difference": 0.025, "mean_absolute_difference_as_percent_of_the_mean_size": 0.7, "mean_absolute_difference_in_changes_between_members_as_percent_of_their_mean_size": 4.4}, "PBEsol against r²SCAN": {"on_each_member's_sign": {"agree": 2, "disagree": 0}, "on_each_pair's_order": {"agree": 1, "disagree": 0}, "mean_difference": 0.085, "mean_absolute_difference_as_percent_of_the_mean_size": 2.3, "mean_absolute_difference_in_changes_between_members_as_percent_of_their_mean_size": 0.9}}}, {"quantity": "I 3d5/2 binding energy from the Fermi level, in eV", "methods_and_checks": ["Plane-wave PAW DFT in VASP 6.6.1, as the difference of total energies with and without a core hole, corrected on a surface for the hole's periodic images. Each functional takes the same structure, which r²SCAN+rVV10 in our DFT code relaxed, mostly from a learned potential's proposal. Each element's binding energies are tied to one measured line, so the functionals' agreement on their size shows little, and it's their changes between members that test them. The runs have a frozen core, and on our test molecules r²SCAN's 2p shifts of Al, Si, P and S were on average 6 to 7% larger than all-electron PySCF's, by up to 0.6 eV, and some metals' were off by as large a share or more. A small shift whose initial- and final-state parts nearly cancel can be off by a larger one. A member with unlike atoms of an element gives the sort that its note names. Unless the quantity names an element, that atom can be of another element from one member to the next, as the one that binds comes first. Outside metals each face has its own zero, its vacuum level, so a change of binding energy between faces includes that of their potentials, and spectra wouldn't show it as it stands. Members can differ in their site and coverage, and their own records have the known errors."], "members": [{"member": "TiN(111), with a full layer of NH in the places of the next N", "note": "3d5/2 of I in HfI4, bonded to Hf; its sort is unchecked against measurements", "r²SCAN": 618.6, "RPBE": 618.65, "PBEsol": 618.68}, {"member": "TiN(111), with a full layer of O in the places of the next N, and H on one O in three", "note": "3d5/2 of I in HfI4, bonded to Hf; its sort is unchecked against measurements", "r²SCAN": 619.39, "RPBE": 619.43, "PBEsol": 619.41}], "agreement": {"margin": 0.1, "all methods": {"on_each_member's_sign": {"agree": 2, "disagree": 0}, "on_each_pair's_order": {"agree": 1, "disagree": 0}}, "RPBE against r²SCAN": {"on_each_member's_sign": {"agree": 2, "disagree": 0}, "on_each_pair's_order": {"agree": 1, "disagree": 0}, "mean_difference": 0.045, "mean_absolute_difference_as_percent_of_the_mean_size": 0.0, "mean_absolute_difference_in_changes_between_members_as_percent_of_their_mean_size": 1.3}, "PBEsol against r²SCAN": {"on_each_member's_sign": {"agree": 2, "disagree": 0}, "on_each_pair's_order": {"agree": 1, "disagree": 0}, "mean_difference": 0.05, "mean_absolute_difference_as_percent_of_the_mean_size": 0.0, "mean_absolute_difference_in_changes_between_members_as_percent_of_their_mean_size": 7.6}}}, {"quantity": "shift from free HfI4's I bonded to Hf, in eV", "methods_and_checks": ["Plane-wave PAW DFT in VASP 6.6.1, as the difference of total energies with and without a core hole, corrected on a surface for the hole's periodic images. Each functional takes the same structure, which r²SCAN+rVV10 in our DFT code relaxed, mostly from a learned potential's proposal. Each element's binding energies are tied to one measured line, so the functionals' agreement on their size shows little, and it's their changes between members that test them. The runs have a frozen core, and on our test molecules r²SCAN's 2p shifts of Al, Si, P and S were on average 6 to 7% larger than all-electron PySCF's, by up to 0.6 eV, and some metals' were off by as large a share or more. A small shift whose initial- and final-state parts nearly cancel can be off by a larger one. A member with unlike atoms of an element gives the sort that its note names. Unless the quantity names an element, that atom can be of another element from one member to the next, as the one that binds comes first. Outside metals each face has its own zero, its vacuum level, so a change of binding energy between faces includes that of their potentials, and spectra wouldn't show it as it stands. Members can differ in their site and coverage, and their own records have the known errors."], "members": [{"member": "TiN(111), with a full layer of NH in the places of the next N", "note": "3d5/2 of I in HfI4, bonded to Hf; counted from free HfI4's I bonded to Hf; its sort is unchecked against measurements", "r²SCAN": -5.27, "RPBE": -5.19, "PBEsol": -5.1}, {"member": "TiN(111), with a full layer of O in the places of the next N, and H on one O in three", "note": "3d5/2 of I in HfI4, bonded to Hf; counted from free HfI4's I bonded to Hf; its sort is unchecked against measurements", "r²SCAN": -3.43, "RPBE": -3.45, "PBEsol": -3.35}], "agreement": {"margin": 0.1, "all methods": {"on_each_member's_sign": {"agree": 2, "disagree": 0}, "on_each_pair's_order": {"agree": 1, "disagree": 0}}, "RPBE against r²SCAN": {"on_each_member's_sign": {"agree": 2, "disagree": 0}, "on_each_pair's_order": {"agree": 1, "disagree": 0}, "mean_difference": 0.03, "mean_absolute_difference_as_percent_of_the_mean_size": 1.1, "mean_absolute_difference_in_changes_between_members_as_percent_of_their_mean_size": 5.4}, "PBEsol against r²SCAN": {"on_each_member's_sign": {"agree": 2, "disagree": 0}, "on_each_pair's_order": {"agree": 1, "disagree": 0}, "mean_difference": 0.125, "mean_absolute_difference_as_percent_of_the_mean_size": 2.9, "mean_absolute_difference_in_changes_between_members_as_percent_of_their_mean_size": 4.9}}}]}